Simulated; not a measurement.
{"formula": "Rb2MnCr2Se6", "space_group": "C2/m", "property": "band gap", "method": {"name": "HSE06, without phonons or spin–orbit coupling", "program": "dft", "known_error": "In our tests on 44 magnetic insulators of 3d metals, HSE06 missed the measured gap, mostly an edge of absorption, by 0.7 eV on average, and was usually too wide."}, "notes": ["The least direct gap is taken within one spin.", "HSE06's band edges were sought on its k-mesh, at points where the ground state's bands lie at or near their edges, and where its own levels pointed to a narrower gap. So a place that symmetry doesn't fix is usually taken from those bands, and is only rough.", "HSE06 can open a false gap in a magnetic chalcogenide, pnictide or intermetallic compound of V, Cr, Fe, Co or Ni that is really a metal, or make a real gap far too wide: in one of our tests three times the measured one.", "Coordinates of k are in the reciprocal axes of the conventional cell.", "The remaining notes are on the crystal's structure and ground state.", "r²SCAN+rVV10 can choose the wrong magnetic order, or give one to a crystal that really has none."], "caution": "The crystal's structure or ground state is in some doubt; see the notes after the results.", "structure": {"cell": {"a": 6.423, "b": 11.119, "c": 8.195, "beta": 105.41}, "sites": [["Rb", "4g", 0, 0.168, 0], ["Mn", "2c", 0, 0, 0.5], ["Cr", "4h", 0, 0.3324, 0.5], ["Se", "4i", 0.2739, 0, 0.3283], ["Se", "8j", 0.2243, 0.1631, 0.6717]], "relaxed_in": "r²SCAN+rVV10", "starting_structure": "a calculated one from the Alexandria database"}, "values": {"band_gap_eV": 0.56, "gap_type": "indirect", "valence_top_at": "Γ", "conduction_bottom_at": "near k = (0.23, 0.68, 0.2)", "least_direct_gap_eV": 0.72, "least_direct_gap_at": "zone-boundary point k = (0, 0, 0.5)"}, "ground_state": {"method": "r²SCAN+rVV10", "program": "dft", "energy_above_hull_meV_per_atom": 6, "band_gap_eV": 0.47, "magnetic_order": "ferromagnetic", "kind_of_order_is_decided_in_this_method": false}, "notes_on_the_results": {"notes": ["Both edges belong to the majority spin.", "The remaining notes are on the crystal's structure and ground state.", "The magnetic order is undecided, since the lowest states are too close to rank with confidence.", "The gap depends on the order: in r²SCAN+rVV10 and on the same k-points, another state, with opposed spins and no net moment, has a gap that is 0.11 eV wider."]}, "run_times": {"this_property": ["HSE06 single point with band energies, 2 runs (11 atoms, 30 k-points, bands at 7 k-points, spin-polarised): 36 to 79 s each on 16 vCPUs.", "PBEsol+U single point, 6 runs (11 atoms, 12 k-points, spin-polarised): 13 to 18 s each on 4 vCPUs, summing to 94 s.", "PBEsol+U search for the lowest filling of the orbitals (11 atoms, 12 k-points, spin-polarised, light settings): 17 s on 4 vCPUs (AMD EPYC).", "Together these used 38 vCPU-minutes."]}}